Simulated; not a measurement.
{"formula": "AgNiInF6", "space_group": "P-31c", "property": "magnetic ordering temperature, exchange couplings and magnons", "method": {"name": "r²SCAN+U (U = 2.4 eV on Ni) fit to collinear orders' energies, with a classical Monte Carlo", "program": "The DFT code and UppASD 6.0.2", "known_error": "On oxides and fluorides with a U it was mostly too low, and came within a quarter of the measured ordering temperature for 7 of 9 in our first test but only 1 of 11 in a second, where it gave 0.1 to 2 times the measured one, and it was far too high for a ferromagnetic iodide."}, "notes": ["These values belong to the calculated collinear order, which may well not be the real one, and another order would have others.", "The couplings are from the energies of collinear orders, with the relaxed crystal held. 10 runs were made, in cells of up to 36 atoms. The k-meshes have 20 to 48 points.", "The model leaves out anisotropy, which can hold a collinear order against a small gain.", "The Curie–Weiss temperature is much rougher than an ordering temperature, and can have the wrong sign where couplings compete.", "A coupling's neighbours are the number of such pairs that an atom of its first site has, on average.", "With the same couplings, quantum spins S would have mean-field and Curie–Weiss temperatures (S + 1)/S times as large as these classical ones.", "With a U the couplings and magnons may still be too strong. Classical spins order too low, which can hide that in the temperature.", "The remaining notes are on the crystal's structure and ground state.", "In our tests on five chlorides and bromides, the gap in r²SCAN with a U was up to 1.5 eV too narrow. We have tested no fluoride, whose gap may be several eV too narrow.", "r²SCAN+U can choose the wrong magnetic order, or give one to a crystal that really has none."], "caution": "Some of these results are doubtful; see the notes after them.", "structure": {"cell": {"a": 5.473, "c": 10.052}, "sites": [["Ag", "2b", 0, 0, 0], ["Ni", "2c", "1/3", "2/3", 0.25], ["In", "2d", "2/3", "1/3", 0.25], ["F", "12i", 0.0103, 0.3723, 0.1417]], "relaxed_in": "r²SCAN+U (U = 2.4 eV on Ni)", "starting_structure": "a calculated one from the Alexandria database"}, "values": {"neel_temperature_K": null, "mean_field_temperature_K": null, "curie_weiss_temperature_K": -0.82, "model_keeps_the_order": false, "magnon_bandwidth_meV": null, "mean_spins_with_what_they_induce_μB": {"Ni": 2.0}, "chief_couplings": [{"pair": "Ni–Ni", "distance_Å": 5.47, "neighbours": 6, "spins": "parallel", "J_meV": -0.01}, {"pair": "Ni–Ni", "distance_Å": 5.94, "neighbours": 6, "spins": "opposed", "J_meV": -0.02}, {"pair": "Ni–Ni", "distance_Å": 8.07, "neighbours": 6, "spins": "opposed", "J_meV": 0.0}]}, "ground_state": {"method": "r²SCAN+U", "program": "dft", "energy_above_hull_meV_per_atom": 39, "magnetic_order": "antiferromagnetic", "kind_of_order_is_decided_in_this_method": false}, "notes_on_the_results": {"notes": ["They are fitted to E = −Σ J e·e over pairs of unit vectors, so a positive J favours parallel spins. There are 3 couplings, out to 8.1 Å, which take in those of longer bonds. The fit misses the energies by 0.00 meV per spin, where those energies span 0.13 meV per spin.", "All of one atom's couplings add up to: Ni +0.06 meV. In such a sum each counts as positive where it favours this order. In the model, parallel spins lie 0.13 meV per spin above this order, with the structure held.", "Cooled in UppASD, the model ends in a spiral or canted state, under 0.01 meV per spin below this order. That gain is 10.2% of the cooled state's energy. In that state the Ni–Ni pairs at 5.47 Å that are parallel in this order have a mean cosine of +0.17, and the Ni–Ni pairs at 5.94 Å that are opposed in this order have a mean cosine of −0.67.", "In a classical Monte Carlo (UppASD) the cooled state orders at 0.08 K, against 0.25 K in mean field. Since that state isn't the collinear order that was calculated, neither of its temperatures is given as a value.", "The remaining notes are on the crystal's structure and ground state.", "The magnetic order is undecided, since the lowest states are too close to rank with confidence.", "The gap depends on the order: in r²SCAN+U and on the same k-points, another state, with a net moment of 2.0 μB per formula unit, has a gap that is 0.06 eV narrower."]}, "run_times": {"this_property": ["r²SCAN+U single point, 2 runs (18 atoms, 48 k-points, spin-polarised): 13 to 20 s each on 4 vCPUs (AMD EPYC).", "r²SCAN+U single point, 8 runs (36 atoms, spin-polarised): from 14 s (24 k-points) to 37 s (20 k-points) on 16 vCPUs (AMD EPYC), summing to 2.9 min.", "UppASD, classical Heisenberg Monte Carlo temperature scan with the model's ground state (2 spins and 18 couplings per cell, supercells of some thousands of spins): 41 s on 16 vCPUs (AMD EPYC).", "Together these used 59 vCPU-minutes."]}}